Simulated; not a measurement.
{"formula": "ScTiSbO6", "space_group": "P-31c", "property": "point defect", "of": {"defect": "Sb vacancy"}, "method": {"name": "DD-RSH-CAM supercell at one k-point, with the atoms held where r²SCAN left them after a search in PBEsol, and corrected for its size", "program": "Our DFT code for the hybrid's energies, with VASP 6.6.1 for the search and the defect's orbitals, our DFT code for the band gap and the permittivities, and pydefect 0.10.1 for the correction", "known_error": "This sort of defect wasn't checked systematically, but donors' levels deeper than 0.1 eV were 0.4 eV from measured ones on average, and anion vacancies' 0.2 eV. Those checks against measurement, and any on this hybrid's levels in the notes, took its energies from VASP, and weren't repeated with our DFT code's, which are used here."}, "notes": ["Charges from +3 to −5 were calculated, in a supercell of 72 atoms whose images lie 10.2 Å apart. There, at one mean-value k-point, away from Γ, VASP relaxed 64 defect structures with PBEsol, and then, with r²SCAN, the best at each charge that the defect held. A relaxation stops, often at its first step in the second functional, once it is predicted to gain under 4 meV more in the first or 8 meV in the second, and that gain is counted. One that runs out of steps may have up to 50 meV left. The size correction (after Kumagai and Oba) uses a static permittivity of 27 to 28 by axis.", "Each charge's spin was chosen at a k-point that splits degenerate levels, and in PBEsol unless another came close there, so a higher one may be the true one. Only the nearest neighbours are listed, so longer bonds may be left out.", "The remaining notes are on the crystal's structure and ground state.", "In a wide-gap oxide of Ti, V, Nb, Ta, Mo or W, the gap in r²SCAN is typically 0 to 15% below the measured edge of absorption, by our tests."], "caution": "Some of these results are doubtful; see the notes after them.", "structure": {"cell": {"a": 5.103, "c": 9.12}, "sites": [["Sc", "2b", 0, 0, 0], ["Ti", "2c", "1/3", "2/3", 0.25], ["Sb", "2d", "2/3", "1/3", 0.25], ["O", "12i", 0.0025, 0.3497, 0.1334]], "relaxed_in": "r²SCAN", "starting_structure": "a calculated one from the Alexandria database"}, "values": {"host_band_gap_eV": 5.78, "stable_charges": null, "transition_levels": [{"charges": "+3/0", "above_valence_band_eV": null, "below_conduction_band_eV": null}, {"charges": "0/-2", "above_valence_band_eV": null, "below_conduction_band_eV": null}, {"charges": "-2/-3", "above_valence_band_eV": 3.17, "below_conduction_band_eV": 2.61}, {"charges": "-3/-5", "above_valence_band_eV": 3.18, "below_conduction_band_eV": 2.6}]}, "ground_state": {"method": "r²SCAN", "program": "our DFT code", "energy_above_hull_meV_per_atom": 58, "magnetic_order": "none"}, "notes_on_the_results": {"notes": ["VASP then ran DD-RSH-CAM on ten of the defect's structures and on the perfect cell, with the atoms held. Those are the states that were stable in r²SCAN or might become so, and the hybrid hasn't tested any other charge. The valence-band top is the perfect cell's highest level, moved by r²SCAN's step from its k-point to the true top, and the gap of 5.8 eV is DD-RSH-CAM's by our DFT code. These values leave out spin–orbit coupling, which hardly changes the ground state's gap. DD-RSH-CAM's share of exact exchange falls from 100% at short range to 21% at long range, which is the inverse of the crystal's electronic permittivity, and is half way between at 0.3 Å. Where a band edge is made of d levels whose shell isn't full, DD-RSH-CAM's gap can be far too wide: by 1 to 3 eV in the monoxides from MnO to NiO (Liu et al., 2020, J. Phys.: Condens. Matter 32, 015502). In our tests it is 0.7 eV too wide in TiO₂, whose shell is empty, and in LiCoO₂, whose cobalt has no moment, it is 6.5 eV where HSE06 gives 4.2. Our DFT code then ran each of VASP's DD-RSH-CAM supercells again, with its own PAW files, starting from VASP's spins, and sought no other spin. The hybrid's energies and forces, the potentials for its size corrections and the perfect cell's levels are all our DFT code's. VASP's runs give only the shapes and heights of the defect's orbitals, which decide whether a state counts, and the atoms' shares of the spin.", "The study in r²SCAN has these doubts. The closed shell at a charge of +1 came out unstable beside a stable open one, from whose structure it wasn't started. So a lower form or spin of it may have been missed, and its energy and levels aren't settled. The closed shell at a charge of −1 came out unstable beside a stable open one, from whose structure it wasn't started. So a lower form or spin of it may have been missed, and its energy and levels aren't settled. That charge may be the lowest in mid-gap, so the energy there isn't settled. The hybrid ran only on its structures, so a level beside a charge of +1 and −1 isn't settled here either.", "A hybrid can put a charge's structures and spins in another order than r²SCAN does, and tends to favour bonds between anions. So any other one that r²SCAN had relaxed was to be repeated too, if by r²SCAN's differences of energy it would come within 0.2 eV of being stable in DD-RSH-CAM, or within 0.8 eV where it has more such bonds than r²SCAN's choice. None came so near.", "As the Fermi level rises through the gap, the defect's charge seems to go from +3 to 0, then −2, then −3, then −5. (+3/0) isn't settled, and came out 1.90 eV above the valence-band top and 3.88 eV below the conduction-band bottom. It takes more than one electron at once (negative U), and there the charge +2 lies 0.94 eV higher and +1 lies 0.88 eV higher. (0/−2) isn't settled, and came out 2.80 eV above the valence-band top and 2.98 eV below the conduction-band bottom. It takes more than one electron at once (negative U), and there the charge −1 lies 0.15 eV higher. (−2/−3) lies 3.17 eV above the valence-band top and 2.61 eV below the conduction-band bottom. (−3/−5) lies 3.18 eV above the valence-band top and 2.60 eV below the conduction-band bottom. It takes more than one electron at once (negative U), and there the charge −4 lies 0.10 eV higher.", "Counting from the valence-band top, the study from r²SCAN's energies, in HSE06's gap of 4.4 eV, has (+3/0) at 1.07 eV; (0/−2) at 1.89 eV; (−2/−3) at 2.00 eV; (−3/−5) at 2.21 eV. That puts (+3/0) 3.37 eV, (0/−2) 2.54 eV, (−2/−3) 2.44 eV and (−3/−5) 2.22 eV below HSE06's conduction-band bottom. Not all of that study's levels are settled.", "At a charge of −5, its 6 nearest O (at first 1.98 Å away) move about 0.15 Å outwards. At a charge of −3, its 6 nearest O (at first 1.98 Å away) move by up to 0.2 Å outwards and 0.2 Å inwards, and two O have formed a bond of 1.46 Å. At a charge of −2, with one unpaired electron and 92% of the atoms' spin on two O, its 6 nearest O (at first 1.98 Å away) move by up to 0.3 Å outwards and 0.3 Å inwards, and two O have formed a bond of 1.35 Å. At a charge of 0, with one unpaired electron and 95% of the atoms' spin on three O, one O atom nearby moves 1.7 Å, and then has 2 O at 1.37 Å. At a charge of +3, with two unpaired electrons and 67% of the atoms' spin on three O, one O atom nearby moves 1.9 Å, and then has 1 O at 1.37 Å, while 2 other O atoms move 1.9 Å, and 6 atoms have between them formed 3 O–O bonds of 1.38 Å.", "At a charge of 0, DD-RSH-CAM leaves a force of 3.1 eV/Å, net of any in the perfect cell, on an atom, so that state might gain up to some tenths of an eV by relaxing.", "At a charge of −3 or above, the vacancy's holes can bond the anions around it in many ways. So further starting structures brought those anions together, or moved one towards the empty site. The most promising new structures, if any, were also relaxed in r²SCAN, and count where it finds them clearly lower. A still lower one isn't ruled out. At a charge of −5 the correction for the cell's size is 2.4 eV. It takes the charge as a point, and hasn't been tested here at so high a charge, so what rests on that state is less sure than usual."]}, "run_times": {"this_property": ["Our DFT code, r²SCAN DFPT permittivity and Born charges with their ground state (18 atoms, 48 k-points, further k-points of its own for the field's response): 17 s on 16 vCPUs (AMD EPYC).", "Our DFT code, RPA@r²SCAN dielectric matrix at one q-point with its ground state (18 atoms, 4 k-points, 858 empty bands, 150 eV screening cutoff): 17 s on 16 vCPUs (Intel Xeon).", "Our DFT code, DD-RSH-CAM single point (18 atoms, 32 k-points): 35 s on 16 vCPUs (Intel Xeon).", "Our DFT code, DD-RSH-CAM's screened stand-in single point with band energies (18 atoms, 32 k-points, bands at 1 k-point): 42 s on 16 vCPUs (Intel Xeon).", "Our DFT code, r²SCAN single point (18 atoms, 48 k-points): 11 s on 4 vCPUs (Intel Xeon).", "Our DFT code, HSE06 single point with band energies (18 atoms, 32 k-points, bands at 1 k-point): 31 s on 16 vCPUs (Intel Xeon).", "Our DFT code, r²SCAN single point with band energies (18 atoms, 144 k-points, bands at 4 k-points): 23 s on 4 vCPUs (Intel Xeon).", "Our DFT code, r²SCAN DFPT Γ-point phonons, permittivity and Born charges with their ground state (18 atoms, 48 k-points, further k-points of its own for the field's response): 26 s on 16 vCPUs (AMD EPYC).", "pydefect, finite-size charge corrections, 95 runs: 2 to 5 s each on 4 vCPUs, summing to 4.2 min.", "Our DFT code, DD-RSH-CAM single point of a supercell, 11 runs (1 k-point): from 4.4 min (71 atoms) to 34 min (71 atoms, spin-polarised) on 4 vCPUs (Intel Xeon), summing to 2.4 h.", "Its runs, timed or not, include those on the perfect crystal, and the semilocal search for the defect's structures."]}}